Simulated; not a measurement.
{"formula": "V2SiO4", "space_group": "Pnma", "property": "altermagnetism and spin splitting", "method": {"name": "r²SCAN+U (U = 1 eV on V)", "program": "dft", "known_error": "Its classing of a given order agreed with a second analysis for all 137 antiferromagnets in our tests, and r²SCAN overstated the largest splitting by 40% in the one metal that we set against photoemission (Yang et al., arXiv:2405.12575)."}, "notes": ["These values belong to the calculated collinear order, which may well not be the real one, and another order would have others.", "In the calculated order, spins are opposed in all of the V1–V1 pairs at 3.04 Å and in half of the V1–V2 pairs at 3.24 Å. An element's sites are numbered as they come in the structure. The real crystal's pattern can be another.", "A mean splitting is over a k-mesh with points where symmetry allows no splitting, which in our tests made it typically 5% too low, and can hide most of a small one.", "The search can miss an order that alternates from cell to cell, which would be no altermagnet. In our tests on 166 altermagnets that such a search had put below all other sorts of order, a missed one cut that lead by over 25% in a quarter of them, and lay below the altermagnet in two.", "The remaining notes are on the crystal's structure and ground state.", "A non-collinear magnetic order, of which none was calculated, may be lower.", "In our tests on oxides, the gap in r²SCAN with a U missed measured ones by 0.5 eV on average, and was about as often too wide as too narrow.", "r²SCAN+U can choose the wrong magnetic order, or give one to a crystal that really has none."], "caution": "The crystal's structure or ground state is in some doubt; see the notes after the results.", "structure": {"cell": {"a": 10.484, "b": 6.076, "c": 4.862}, "sites": [["V", "4a", 0, 0, 0], ["V", "4c", 0.2274, 0.25, 0.494], ["Si", "4c", 0.4053, 0.25, 0.9281], ["O", "4c", 0.05, 0.25, 0.7066], ["O", "4c", 0.405, 0.25, 0.2605], ["O", "8d", 0.1614, 0.5362, 0.2786]], "relaxed_in": "r²SCAN+U (U = 1 eV on V)", "starting_structure": "a calculated one from the Alexandria database"}, "values": {"is_altermagnet": true, "largest_spin_moment_within_a_sphere_μB": 2.27, "wave_type": "d", "mean_splitting_in_the_top_1_eV_of_filled_states_eV": 0.002, "mean_splitting_in_the_bottom_1_eV_of_empty_states_eV": 0.007, "largest_splitting_in_those_filled_states_eV": 0.028, "is_clearly_below_other_sorts_of_order": false, "best_other_order_less_best_altermagnet_meV_per_magnetic_atom": 0.1}, "ground_state": {"method": "r²SCAN+U", "program": "dft", "energy_above_hull_meV_per_atom": 27, "magnetic_order": "antiferromagnetic", "kind_of_order_is_decided_in_this_method": false}, "notes_on_the_results": {"notes": ["It is an altermagnet, of d-wave type. No translation or inversion takes one spin's atoms to the other's, but a twofold screw rotation does. So the two spins' bands are split, with a sign that changes across two surfaces through Γ. Of the orders that were searched, the best that isn't an altermagnet lies within 0.5 meV per V of it, which is too close to rank. That compares the best order of each sort on the structure and k-points of the search's rougher runs, and so leaves out what each gains by relaxing.", "The splittings leave out spin–orbit coupling, and are between each band and the same band of the other spin at its k-point. The largest splitting found in the top 1 eV of the filled states is 0.028 eV, between −0.81 and −0.78 eV from the valence top, at a point near k = (0.33, 0.2, 0.33). Bands are paired in order of energy, which understates a splitting where they cross. Here k is in the reciprocal axes of the conventional cell.", "The remaining notes are on the crystal's structure and ground state.", "The crystal lies 27 meV per atom above another structure of this formula, one from the Materials Project in space group Fd-3m.", "The magnetic order is undecided, since the lowest states are too close to rank with confidence.", "In its magnetic order, a distortion shifts atoms by up to 0.04 Å, which is averaged out in the structure that is given."]}}